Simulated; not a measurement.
{"formula": "Cs3La2NpSe6", "space_group": "C2/m", "property": "magnetic ordering temperature, exchange couplings and magnons", "method": {"name": "r²SCAN+rVV10 fit to collinear orders' energies, with a classical Monte Carlo", "program": "The DFT code and UppASD 6.0.2", "known_error": "Our tests had too few crystals with such spins to give its error."}, "notes": ["These values belong to the calculated collinear order, which may well not be the real one, and another order would have others.", "The couplings are from the energies of collinear orders, with the relaxed crystal held. 10 runs were made, in cells of up to 24 atoms. The k-meshes have 12 to 18 points.", "The Curie–Weiss temperature is much rougher than an ordering temperature, and can have the wrong sign where couplings compete.", "With the same couplings, quantum spins S would have mean-field and Curie–Weiss temperatures (S + 1)/S times as large as these classical ones.", "The remaining notes are on the crystal's structure and ground state.", "A partly filled 5f shell has several states in r²SCAN, and a calculation can end in one that is up to 0.1 eV per atom above the lowest, with another gap and another ranking of the magnetic orders.", "The ground state's moments on neptunium are the spins alone, without the orbital moments that spin–orbit coupling brings. The real moments on neptunium, and their order, may be quite different, or they may vanish.", "r²SCAN puts the filled 5f levels of neptunium too high and the empty ones too low, so the real gap may be much wider than r²SCAN's.", "With spin–orbit coupling a gap in r²SCAN+rVV10 is usually too narrow, so it needn't be nearer the real one than the gap without.", "r²SCAN+rVV10 can choose the wrong magnetic order, or give one to a crystal that really has none."], "caution": "Some of these results are doubtful; see the notes after them.", "values": {"neel_temperature_K": null}, "structure": {"cell": {"a": 7.653, "b": 13.255, "c": 8.703, "beta": 107.02}, "sites": [["Cs", "2a", 0, 0, 0], ["Cs", "4g", 0, 0.3319, 0], ["La", "4h", 0, 0.1664, 0.5], ["Np", "2d", 0, 0.5, 0.5], ["Se", "4i", 0.2362, 0, 0.6928], ["Se", "8j", 0.2281, 0.3361, 0.692]], "relaxed_in": "r²SCAN+rVV10", "starting_structure": "a calculated one from the Alexandria database"}, "ground_state": {"method": "r²SCAN+rVV10", "program": "dft", "energy_above_hull_meV_per_atom": 1, "magnetic_order": "antiferromagnetic"}, "notes_on_the_results": {"notes": ["Because of the f moments of Np, none of the figures below is given as a value.", "They are fitted to E = −Σ J e·e over pairs of unit vectors, so a positive J favours parallel spins. There are 3 couplings, out to 8.7 Å, which take in those of longer bonds. The fit misses the energies by 0.01 meV per spin, where those energies span 0.31 meV per spin. The spins are Np 4.0 μB, by the orders' net moments. Spin–orbit coupling is left out, and the functional describes the f moments of Np badly, so what follows may be far from the truth.", "The chief couplings in meV, each with the first atom's number of such neighbours and how their spins lie: Np–Np −0.08 (2 at 7.65 Å, opposed), −0.07 (4 at 7.65 Å, half opposed), +0.01 (2 at 8.70 Å, opposed).", "All of one atom's couplings add up to: Np +0.14 meV. In such a sum each counts as positive where it favours this order. In the model, parallel spins lie 0.27 meV per spin above this order, with the structure held.", "Cooled in UppASD, the model ends in a spiral or canted state, 0.05 meV per spin below this order. That gain is 40.4% of the cooled state's energy. In that state the Np–Np pairs at 7.65 Å that are parallel in this order have a mean cosine of −0.50, and the Np–Np pairs at 7.65 Å that are opposed in this order have a mean cosine of −0.50.", "In a classical Monte Carlo (UppASD) the cooled state orders at 0.39 K, against 0.89 K in mean field. That state isn't the collinear order that was calculated. The Curie–Weiss temperature is −1.6 K for these classical spins.", "The remaining notes are on the crystal's structure and ground state.", "The ground state's band edges weren't searched for again with spin–orbit coupling, so its gap with that may be too wide."]}, "run_times": {"this_property": ["r²SCAN+rVV10 single point, 10 runs (24 atoms, spin-polarised): from 2.9 min (12 k-points) to 11 min (18 k-points) on 16 vCPUs, summing to 50 min.", "UppASD, classical Heisenberg Monte Carlo temperature scan with the model's ground state (2 spins and 8 couplings per cell, supercells of some thousands of spins): 4.8 min on 16 vCPUs (AMD EPYC).", "Together these used 15 vCPU-hours."]}}